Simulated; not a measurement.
{"formula": "VPd5Ag2", "space_group": "I4/mmm", "property": "relaxed structure and formation energy", "method": {"name": "r²SCAN", "program": "dft", "known_error": "On magnetic metals in our tests, it missed measured formation enthalpies by 0.08 eV per atom and volumes by 2% on average. Its competing phases and elements may have used any of our builds. Put on one zero, their energies agreed within 0.13 meV per atom in nine of ten, but about one magnetic run in fifty ended in another state."}, "notes": ["A learned potential took the relaxation's first steps, and DFT finished it. No distortion of lower symmetry was looked for, except any that an order of spins or orbitals brings, so the crystal may be unstable against one.", "The hull is built from a list of measured and predicted phases of these elements, in the same method. Most of those were relaxed by a learned potential and then loosely by DFT, which in a few left the potential's cell as it was.", "In our tests the cohesive energies of 22 transition metals missed by 0.4 eV per atom on average, and a compound carries its elements' errors in proportion.", "The states at the Fermi level are averaged over about 0.1 eV.", "A label such as Pd1 counts that element's sites, in the structure's order.", "The formation energy is relative to bcc V, fcc Pd (ferromagnetic in r²SCAN, unlike the real metal; the moments lower that metal by about 10 meV per Pd atom) and fcc Ag.", "Our list of phases has no other structure of this formula, so none was compared.", "r²SCAN can give a metal moments that are too large, or that the real one lacks, and can choose the wrong order."], "values": {"formation_energy_eV_per_atom": -0.178, "energy_above_hull_meV_per_atom": 5, "cohesive_energy_eV_per_atom": 4.04, "band_gap_eV": 0.0, "states_at_fermi_level_per_eV_per_atom": 0.56, "unenhanced_sommerfeld_coefficient_mJ_per_K2_per_mol_of_atoms": 1.32, "density_g_per_cm3": 10.84, "volume_Å3_per_atom": 15.29, "magnetic_order": "antiferromagnetic", "kind_of_order_is_decided_in_this_method": true, "net_moment_μB_per_formula_unit": 0.0, "dimensions_of_bonding": 3, "is_polar": false, "nearest_neighbours_Å": {"Pd–Pd": 2.7, "V–Pd": 2.7, "Ag–Ag": 2.81}, "neighbours": {"V": "12 Pd (8 at 2.70 and 4 at 2.81 Å) [cuboctahedron]", "Pd1": "8 Pd at 2.70 Å and 4 V at 2.81 Å [cuboctahedron]", "Pd2": "2 V at 2.70 Å, 6 Pd (2 at 2.70 and 4 at 2.81 Å) and 4 Ag (2 at 2.85 and 2 at 2.86 Å) [cuboctahedron]", "Ag": "4 Ag at 2.81 Å and 8 Pd (4 at 2.85 and 4 at 2.86 Å) [cuboctahedron]"}, "shortest_distances_of_other_pairs_Å": {"V–Ag": 3.9, "V–V": 3.97}, "lowest_mixture_of_other_formulas": [{"formula": "VPd5", "space_group": "Cmmm", "share_of_atoms": 0.5, "formation_energy_eV_per_atom": -0.224, "structure_is_from": "Alexandria"}, {"formula": "PdAg3", "space_group": "P4/mmm", "share_of_atoms": 0.333, "formation_energy_eV_per_atom": -0.075, "structure_is_by_analogy": true}, {"formula": "VPd3", "space_group": "I4/mmm", "share_of_atoms": 0.167, "formation_energy_eV_per_atom": -0.278, "structure_is_from": "the Materials Project"}], "energy_above_that_mixture_meV_per_atom": 5}, "structure": {"cell": {"a": 3.968, "c": 15.535}, "sites": [["V", "2a", 0, 0, 0], ["Pd", "2b", 0, 0, 0.5], ["Pd", "8g", 0, 0.5, 0.1179], ["Ag", "4e", 0, 0, 0.2507]], "relaxed_in": "r²SCAN", "before_relaxation": {"source": "a calculated one from the Alexandria database", "space_group": "I4/mmm", "cell": {"a": 3.997, "c": 15.656}, "sites": [["V", "2a", 0, 0, 0], ["Pd", "2b", 0, 0, 0.5], ["Pd", "8g", 0, 0.5, 0.1166], ["Ag", "4e", 0, 0, 0.2515]]}}, "run_times": {"relaxation_and_ground_state": ["The learned potential PET-OMat, first guess at the structure, which DFT may not use (8 atoms): 12 s on 4 vCPUs (Intel Xeon).", "r²SCAN single point, 8 runs: from 10 s (8 atoms, 243 k-points, light settings) to 51 s (8 atoms, 800 k-points, spin-polarised) on 4 vCPUs (Intel Xeon), summing to 3.6 min.", "r²SCAN single point, 3 runs (16 atoms, spin-polarised): from 12 s (200 k-points, light settings) to 51 s (420 k-points) on 16 vCPUs, summing to 81 s.", "r²SCAN relaxation, 2 runs (spin-polarised): 10 s (8 atoms, 400 k-points, 5 steps) and 97 s (16 atoms, 420 k-points, 4 steps) on 16 vCPUs.", "r²SCAN single point with band energies (16 atoms, 420 k-points, bands at 168 k-points, spin-polarised): 40 s on 16 vCPUs (AMD EPYC).", "Together these used 76 vCPU-minutes."]}}